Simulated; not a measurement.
{"material": "amorphous SiO₂/largely crystalline HfO₂ with an oxide layer of 50% Ce and 50% Zr", "family": "dipole layers between amorphous silica and largely crystalline hafnia", "design": {"dopant": "Ce", "codopant": "Zr", "share": 50}, "added_cations_1e14_per_cm2": {"Ce": 3.63, "Zr": 3.63}, "method": "Learned potentials made this structure. NEP89 quenched the two films, and PET-MAD relaxed them, and then, with every mass set to 25 u, melted the middle of the stack at 5000 K, held it at 3200 K for 4.5 ps, cooled it to 1400 K in 9 ps and then to 100 K, and relaxed it. r²SCAN at 500 eV (PAW, Γ point, dipole correction) then relaxed it for up to 12 steps, towards 0.12 eV/Å. Atoms tagged 0 stayed where the potentials put them, and those tagged 2 moved as one body. The undoped stacks' and crystalline oxides' values were calculated beforehand in the DFT code, with the same PAW files. A threshold shift is the vacuum step of a blank, which is the same stack with a layer of HfO₂, less this stack's.", "check_against_measurements": "This method missed its check: for six elements, differences between mean shifts were 0.32 V off, where 0.25 was allowed and predicting no change gives 0.44. That supports a large change's direction, and not its size. The other quantities are unchecked. No measured shift was compared for Ce. No measured shift was compared for Zr.", "limits": "There is no silicon channel, gate metal or fixed charge, and the layer was put at the interface by hand. The potentials have no explicit long-range electrostatics. PET-MAD's energies favour large dipoles more than r²SCAN's do, so it probably exaggerates differences between layers. The slab's free faces can set its gap. The melt's height is fixed by an assumed volume for each oxide, which the added thickness mostly repeats.", "note": "This is one small glass. Its step scatters from glass to glass by 0.6 to 1.2 V, depending on the layer, so only the mean of many is a prediction. A state's shares are as the DFT code divides it among the atoms, and another division would give other shares.", "zero_of_the_shifts": "The blank only adds HfO₂ to HfO₂, which should shift nothing, yet its vacuum step lies 0.26 ± 0.05 V from that of the stack with no layer, for an unknown cause. So the zero of these shifts is unsure by about that much, and those from the blank were mostly more negative than the measured ones.", "threshold_shift_of_all_cells_V": {"mean": -0.404, "standard_error": 0.06, "cells": 124, "mean_from_the_stack_with_no_layer": -0.144}, "left_out_of_the_mean_because": "the gap was under 0.2 eV", "r2SCAN": {"vacuum_step_hafnia_less_silica_eV": -2.71, "slab_gap_eV": 0.17, "highest_filled_state_shares": {"Si": 0.04, "O": 0.95, "Hf": 0.0, "Zr": 0.02, "Ce": 0.0}, "lowest_empty_state_shares": {"Si": 0.0, "O": 0.04, "Hf": 0.0, "Zr": 0.0, "Ce": 0.96}, "threshold_shift_V": 1.17, "largest_force_left_eV_per_angstrom": 0.43, "dopants": {"Ce": {"effective_coordination_number": 4.94, "oxygen_bond_angstrom": 2.23, "share_of_its_oxygens_on_Si": 0.16, "share_of_its_oxygens_on_Hf": 0.89}, "Zr": {"effective_coordination_number": 5.68, "oxygen_bond_angstrom": 2.089, "share_of_its_oxygens_on_Si": 0.55, "share_of_its_oxygens_on_Hf": 0.5}}, "Si_O_Si_bridges": 41, "oxygens_on_one_Si": 15, "O_O_bonds": 0}, "structure_from_the_learned_potentials": {"cell_angstrom": [10.5, 10.5, 30.0], "elements": "Si O Si O O O O Si Si Si O Si Si O O O O O Si O O O Si Si O O Si O O Si Si O Si O O O O O Si O O Si O O O O O Si Si O O O O Si Si O O O O O O Si Si O O O O Si O Si O O O Hf Hf O Hf Hf O Hf Hf O O O O O O O O O Hf Hf Hf O O O O O O O Hf Hf Hf Hf O O O O Hf O O O Hf O O Hf O O O O O Hf O O O O O Hf O O O O Hf O Hf Hf Hf Hf O O O O O Hf O O Zr Ce Zr Ce O Ce Zr O Ce O O O O O O O O O O O O Zr", "tags": "111110010000110110011101010101100001001110000101001011000001110010111011222111211211211111222111121211121212111112122212112122121112111112111221111111111111111111111111", "positions_angstrom": [[6.76, 6.621, 10.202], [0.266, 0.074, 12.758], [1.933, 3.628, 10.994], [3.105, 2.701, 11.631], [7.268, 0.26, 10.226], [4.228, 0.771, 6.315], [3.615, 0.023, 8.669], [8.912, 5.985, 12.616], [8.544, 1.323, 6.431], [1.654, 8.799, 6.935], [7.317, 7.693, 6.412], [6.32, 3.353, 6.467], [5.266, 5.118, 14.09], [6.605, 3.183, 10.571], [10.498, 6.438, 8.856], [5.244, 6.185, 10.432], [7.74, 6.116, 11.45], [3.289, 8.769, 6.766], [4.272, 9.977, 7.284], [6.772, 8.241, 10.325], [0.752, 3.277, 12.095], [8.78, 4.718, 13.69], [1.027, 1.058, 6.146], [5.431, 2.91, 9.459], [3.034, 5.487, 8.332], [4.725, 1.565, 10.048], [7.544, 6.204, 7.055], [8.577, 9.305, 12.0], [8.376, 9.32, 8.295], [3.475, 1.235, 11.042], [6.461, 2.904, 12.155], [3.107, 3.1, 7.441], [0.102, 6.146, 7.276], [7.594, 2.522, 5.882], [7.888, 10.376, 6.015], [7.979, 2.527, 12.597], [9.104, 5.886, 6.748], [1.35, 9.315, 8.477], [0.878, 2.99, 13.689], [9.833, 0.168, 10.167], [10.335, 6.03, 11.927], [2.081, 4.222, 7.976], [1.308, 1.248, 7.752], [0.946, 4.78, 6.969], [2.177, 1.953, 5.368], [2.013, 0.878, 10.329], [8.712, 1.345, 8.075], [7.11, 9.496, 11.22], [7.343, 9.203, 7.015], [6.665, 4.953, 6.474], [3.017, 10.022, 14.912], [1.139, 9.95, 5.888], [3.654, 0.054, 12.104], [3.746, 5.697, 9.862], [8.544, 0.18, 9.199], [5.803, 9.532, 7.407], [6.145, 2.661, 7.945], [0.892, 7.412, 6.627], [7.179, 6.339, 8.633], [5.563, 1.715, 12.731], [1.453, 3.59, 9.415], [8.498, 3.136, 13.983], [2.012, 0.276, 8.863], [4.918, 3.121, 5.63], [2.513, 5.158, 11.056], [10.025, 1.533, 5.786], [0.539, 8.58, 11.163], [10.128, 9.808, 11.52], [4.395, 4.099, 9.622], [3.613, 2.255, 6.141], [2.992, 7.212, 10.04], [6.214, 9.538, 12.578], [2.261, 9.9, 22.783], [9.267, 8.228, 23.913], [0.528, 5.792, 22.305], [0.45, 6.654, 20.406], [9.37, 2.909, 21.725], [4.041, 4.191, 19.103], [9.277, 4.802, 22.811], [5.988, 2.595, 16.457], [5.601, 7.811, 19.972], [7.518, 6.983, 24.041], [3.744, 6.8, 16.299], [7.471, 1.369, 21.444], [5.766, 1.836, 23.488], [2.092, 0.219, 19.576], [8.652, 0.288, 18.11], [8.006, 8.351, 16.13], [2.497, 5.063, 18.283], [7.37, 9.043, 19.612], [4.008, 0.501, 23.32], [7.51, 0.5, 23.332], [5.765, 8.237, 23.907], [10.479, 9.385, 20.27], [5.659, 5.193, 18.27], [1.017, 0.237, 16.61], [9.339, 2.288, 19.76], [4.02, 9.423, 24.624], [9.493, 7.314, 18.216], [9.268, 1.832, 23.504], [7.539, 1.55, 19.274], [2.819, 1.377, 16.159], [7.883, 5.026, 18.557], [4.028, 5.795, 22.304], [1.529, 2.676, 17.082], [2.267, 1.836, 23.486], [4.184, 6.352, 20.295], [2.256, 7.329, 22.107], [5.772, 6.421, 16.541], [3.973, 1.331, 21.508], [9.802, 4.629, 18.573], [4.432, 9.415, 20.003], [2.224, 2.868, 21.702], [5.778, 4.809, 22.8], [7.804, 5.808, 16.743], [0.507, 0.498, 23.331], [5.758, 7.328, 22.101], [4.018, 6.981, 24.044], [7.373, 3.134, 18.023], [0.513, 9.418, 24.632], [0.803, 6.252, 16.437], [7.149, 9.551, 17.494], [7.507, 9.421, 24.632], [5.563, 2.324, 19.803], [2.277, 4.806, 22.802], [0.518, 6.977, 24.05], [7.54, 3.902, 21.159], [7.533, 5.793, 22.303], [0.546, 3.986, 21.229], [5.829, 7.96, 17.904], [9.938, 2.4, 14.288], [5.767, 9.901, 22.772], [4.02, 0.901, 19.272], [2.644, 2.601, 19.658], [0.715, 6.003, 18.5], [9.127, 8.02, 20.06], [5.809, 2.892, 21.766], [2.264, 8.232, 23.912], [4.174, 2.77, 17.566], [7.513, 6.401, 20.226], [0.568, 1.519, 21.577], [9.271, 7.325, 22.105], [9.261, 9.896, 22.786], [0.112, 0.157, 14.701], [5.328, 4.445, 15.675], [5.999, 9.65, 15.202], [4.764, 0.189, 13.744], [2.014, 8.748, 20.338], [7.56, 8.983, 14.134], [2.633, 4.885, 15.822], [0.234, 8.626, 15.286], [0.554, 1.502, 18.583], [1.1, 6.851, 10.465], [6.009, 4.272, 12.959], [2.381, 8.653, 16.418], [1.778, 1.781, 14.332], [3.666, 5.187, 13.958], [8.75, 7.173, 13.834], [1.847, 7.897, 18.378], [7.51, 2.807, 15.207], [6.114, 0.769, 17.8], [5.982, 6.537, 14.496], [3.516, 0.021, 17.483], [4.066, 3.951, 21.219], [8.673, 10.478, 14.67], [4.653, 1.666, 15.248], [1.153, 4.363, 14.478], [9.522, 7.047, 15.83]]}, "structure_after_r2SCAN": {"cell_angstrom": [10.5, 10.5, 30.0], "elements": "Si O Si O O O O Si Si Si O Si Si O O O O O Si O O O Si Si O O Si O O Si Si O Si O O O O O Si O O Si O O O O O Si Si O O O O Si Si O O O O O O Si Si O O O O Si O Si O O O Hf Hf O Hf Hf O Hf Hf O O O O O O O O O Hf Hf Hf O O O O O O O Hf Hf Hf Hf O O O O Hf O O O Hf O O Hf O O O O O Hf O O O O O Hf O O O O Hf O Hf Hf Hf Hf O O O O O Hf O O Zr Ce Zr Ce O Ce Zr O Ce O O O O O O O O O O O O Zr", "tags": "111110010000110110011101010101100001001110000101001011000001110010111011222111211211211111222111121211121212111112122212112122121112111112111221111111111111111111111111", "positions_angstrom": [[6.804, 6.675, 10.183], [0.068, 0.219, 12.779], [1.954, 3.764, 10.963], [3.113, 2.815, 11.593], [7.252, 0.342, 10.184], [4.228, 0.771, 6.315], [3.615, 0.023, 8.669], [9.141, 6.189, 12.493], [8.544, 1.323, 6.431], [1.654, 8.799, 6.935], [7.317, 7.693, 6.412], [6.32, 3.353, 6.467], [5.63, 5.606, 13.827], [6.732, 3.332, 10.42], [10.498, 6.438, 8.856], [5.316, 6.199, 10.497], [7.906, 6.3, 11.395], [3.289, 8.769, 6.766], [4.272, 9.977, 7.284], [6.722, 8.299, 10.27], [0.796, 3.448, 12.094], [9.013, 5.012, 13.674], [1.027, 1.058, 6.146], [5.48, 2.981, 9.424], [3.034, 5.487, 8.332], [4.76, 1.656, 10.027], [7.544, 6.204, 7.055], [8.548, 9.349, 11.918], [8.376, 9.32, 8.295], [3.492, 1.357, 10.992], [6.721, 3.187, 12.011], [3.107, 3.1, 7.441], [0.102, 6.146, 7.276], [7.594, 2.522, 5.882], [7.888, 10.376, 6.015], [8.274, 2.896, 12.403], [9.104, 5.886, 6.748], [1.35, 9.315, 8.477], [1.076, 3.086, 13.643], [9.843, 0.189, 10.144], [10.55, 6.112, 11.799], [2.081, 4.222, 7.976], [1.308, 1.248, 7.752], [0.946, 4.78, 6.969], [2.177, 1.953, 5.368], [2.042, 0.896, 10.332], [8.712, 1.345, 8.075], [7.065, 9.565, 11.131], [7.343, 9.203, 7.015], [6.665, 4.953, 6.474], [3.374, 10.344, 14.842], [1.139, 9.95, 5.888], [3.783, 0.278, 12.13], [3.817, 5.752, 9.826], [8.544, 0.18, 9.199], [5.803, 9.532, 7.407], [6.145, 2.661, 7.945], [0.892, 7.412, 6.627], [7.179, 6.339, 8.633], [5.88, 1.977, 12.617], [1.461, 3.62, 9.416], [8.709, 3.424, 13.85], [2.012, 0.276, 8.863], [4.918, 3.121, 5.63], [2.567, 5.278, 10.997], [10.025, 1.533, 5.786], [0.626, 8.688, 11.232], [10.132, 9.87, 11.51], [4.456, 4.169, 9.602], [3.613, 2.255, 6.141], [3.13, 7.308, 9.944], [6.219, 9.647, 12.508], [2.666, 10.535, 22.475], [9.672, 8.864, 23.605], [0.933, 6.427, 21.997], [0.847, 7.285, 20.11], [9.778, 3.509, 21.371], [4.4, 4.761, 18.854], [9.682, 5.438, 22.502], [6.183, 3.068, 16.266], [6.08, 8.462, 19.686], [7.923, 7.619, 23.733], [4.212, 7.247, 16.089], [7.789, 1.972, 21.154], [6.17, 2.471, 23.18], [2.522, 0.772, 19.662], [8.935, 0.796, 17.611], [7.963, 8.31, 15.888], [2.832, 5.582, 18.061], [7.796, 9.755, 19.411], [4.413, 1.136, 23.012], [7.914, 1.135, 23.024], [6.17, 8.872, 23.599], [10.855, 10.01, 19.683], [6.051, 5.719, 18.051], [1.244, 0.43, 16.446], [9.599, 2.681, 19.478], [4.425, 10.058, 24.315], [9.935, 7.874, 17.836], [9.673, 2.468, 23.195], [7.832, 1.837, 18.981], [2.947, 1.752, 15.972], [8.15, 5.268, 18.494], [4.433, 6.43, 21.995], [1.659, 2.857, 17.075], [2.672, 2.472, 23.177], [4.565, 7.026, 20.008], [2.661, 7.965, 21.798], [6.32, 6.94, 16.352], [4.443, 1.978, 21.239], [10.086, 5.196, 18.551], [4.829, 10.008, 19.785], [2.623, 3.495, 21.398], [6.183, 5.444, 22.492], [8.237, 6.016, 16.626], [0.912, 1.134, 23.022], [6.163, 7.964, 21.793], [4.422, 7.617, 23.736], [7.684, 3.465, 17.744], [0.918, 10.054, 24.324], [1.146, 6.523, 16.174], [7.415, 10.135, 16.784], [7.912, 10.056, 24.324], [5.914, 2.927, 19.473], [2.682, 5.442, 22.494], [0.923, 7.613, 23.742], [7.933, 4.543, 20.745], [7.938, 6.428, 21.995], [0.949, 4.602, 20.92], [6.214, 8.549, 17.654], [10.092, 2.669, 14.302], [6.171, 10.536, 22.463], [4.379, 1.459, 19.074], [3.106, 3.166, 19.424], [1.05, 6.458, 18.265], [9.497, 8.608, 19.67], [6.194, 3.492, 21.45], [2.669, 8.867, 23.604], [4.368, 3.514, 17.184], [7.899, 7.043, 19.926], [0.933, 2.143, 21.26], [9.675, 7.96, 21.797], [9.666, 10.531, 22.478], [0.073, 0.367, 14.717], [5.732, 4.986, 15.404], [6.175, 9.972, 15.092], [5.002, 0.55, 13.644], [2.519, 9.243, 19.998], [7.612, 8.938, 13.902], [3.161, 5.342, 15.622], [0.428, 8.886, 15.138], [0.758, 1.591, 18.455], [1.225, 7.025, 10.337], [6.271, 4.57, 12.794], [2.64, 8.976, 16.14], [1.813, 1.739, 14.18], [4.037, 5.802, 13.713], [9.09, 7.427, 13.656], [2.253, 8.304, 18.104], [7.638, 3.026, 14.967], [6.298, 1.221, 17.547], [6.409, 7.032, 14.166], [3.645, 0.568, 17.394], [4.462, 4.584, 20.954], [8.627, 10.478, 14.903], [4.792, 2.104, 15.087], [1.758, 4.289, 14.466], [9.795, 7.256, 15.703]]}, "run_times": ["melt and quench of 2 cells with the learned potential PET-MAD, 64 runs (168 atoms): 3,961 to 6,236 s each on 4 vCPUs (AMD EPYC, Intel Xeon).", "r²SCAN relaxation, 126 runs (168 atoms): 419 to 7,261 s each on 16 vCPUs (AMD EPYC, Intel Xeon).", "HSE06 single point, 4 runs (168 atoms): 572 to 2,660 s each on 16 vCPUs (AMD EPYC, Intel Xeon).", "r²SCAN relaxation, with no result as it passed its time limit: 21,604 s on 16 vCPUs (AMD EPYC)."]}